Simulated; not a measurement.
{"formula": "La17Al4Si9N33", "space_group": "F-43m", "property": "band gap", "method": {"name": "HSE06, without phonons or spin–orbit coupling, but for the values that name the coupling", "program": "dft", "known_error": "In our tests on 150 semiconductors to which it gave 1 to 4 eV, HSE06 missed the measured gap by 0.3 eV on average, and was up to about 1 eV too narrow in ionic ones."}, "values": {"band_gap_eV": 2.68, "gap_type": "direct", "valence_top_at": "Γ", "conduction_bottom_at": "Γ", "least_direct_gap_eV": 2.68, "band_gap_with_spin_orbit_eV": 2.68}, "structure": {"cell": {"a": 15.404}, "sites": [["La", "4a", 0, 0, 0], ["La", "16e", 0.8373, 0.8373, 0.8373], ["La", "24f", 0.2423, 0, 0], ["La", "24g", 0.0421, 0.25, 0.25], ["Al", "16e", 0.4294, 0.4294, 0.4294], ["Si", "4c", 0.25, 0.25, 0.25], ["Si", "16e", 0.1172, 0.1172, 0.1172], ["Si", "16e", 0.6151, 0.6151, 0.6151], ["N", "4b", 0.5, 0.5, 0.5], ["N", "16e", 0.1849, 0.1849, 0.1849], ["N", "16e", 0.6797, 0.6797, 0.6797], ["N", "48h", 0.1387, 0.1387, 0.0092], ["N", "48h", 0.1382, 0.1382, 0.5051]], "relaxed_in": "r²SCAN", "starting_structure": "a calculated one from the Materials Project"}, "ground_state": {"method": "r²SCAN", "program": "dft", "energy_above_hull_meV_per_atom": 3, "band_gap_eV": 2.15, "magnetic_order": "none"}, "notes_on_the_results": {"notes": ["Spin–orbit coupling doesn't change the gap in r²SCAN on this structure, and so is taken not to change HSE06's."]}, "run_times": {"this_property": ["HSE06 single point with band energies (63 atoms, 16 k-points, bands at 2 k-points): 87 s on 32 vCPUs (AMD EPYC).", "r²SCAN+SOC single point with band energies (63 atoms, 16 k-points, with a search for the band edges over many further k-points): 4.8 min on 16 vCPUs (AMD EPYC).", "Together these used 2.0 vCPU-hours.", "Of these, the runs added for a study of the band edges with spin–orbit coupling (methods run: r²SCAN+SOC) used 76 vCPU-minutes.", "A calculation may also rest on runs that weren't added for it."]}}